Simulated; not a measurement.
{"formula": "SrZnO2", "space_group": "Pnma", "property": "a calculation that gave no result", "of": {"calculation": "a search for hops corrected by DFT", "settings": {"ion": "Zn", "by": "interstitial", "directions": 1}}, "method": {"name": "a search for hops corrected by DFT, for the crystal as relaxed in r²SCAN", "program": "UPET 0.3.1, and the DFT code"}, "notes": ["The remaining notes are on the crystal's structure and ground state.", "The gap in r²SCAN is typically 20 to 30% too narrow, by our tests."], "caution": "The crystal's structure or ground state is in some doubt; see the notes after the results.", "structure": {"cell": {"a": 5.818, "b": 3.337, "c": 11.331}, "sites": [["Sr", "4c", 0.1924, 0.25, 0.1311], ["Zn", "4c", 0.2935, 0.25, 0.8689], ["O", "4c", 0.049, 0.25, 0.7418], ["O", "4c", 0.2619, 0.25, 0.4585]], "relaxed_in": "r²SCAN", "starting_structure": "a measured one from the Crystallography Open Database"}, "ground_state": {"method": "r²SCAN", "program": "dft", "energy_above_hull_meV_per_atom": 0, "magnetic_order": "none"}, "notes_on_the_results": {"notes": ["No barrier is given for interstitial Zn, since DFT didn't settle the saddle in 10 steps from the learned potential's structure. The search ran in the learned potential PET-MAD, in a supercell of 64 atoms that repeats every 8.9 Å, with the crystal's lattice held. The interstitial is made by adding Zn²⁺, against a uniform background charge. As the potential relaxes it in this supercell, without DFT, the interstitial can rest in several forms. Form A is at (0.08, 0.25, 0.47), with 1 O at 1.86 Å and 3 Zn at 2.32 to 2.50 Å. Form B, which is 0.32 eV higher, is spread out, with 3 Zn atoms off their sites in place of 2, whose sites span 3.34 Å. Form C, which is 0.35 eV higher, is at (0.00, 0.00, 0.50), with 2 O at 1.85 Å and 2 Zn at 2.34 to 2.39 Å. In r²SCAN, form B is the lowest, and form C is 0.20 eV higher and form A is 0.31 eV higher. As DFT relaxed form A, an atom moved 0.8 Å, so its energy may be another form's. Energies are counted from the interstitial's lowest form, and the potential's values, in the same supercell, are in brackets. Those, and the lengths of the hops, come from structures that the potential relaxed and DFT didn't. The interstitial's hop calculated in r²SCAN is one from form C to form A, of 0.93 Å, with its saddle at 2.87 eV (0.36). DFT's steps broke off before they had settled the saddle at 2.87 eV, so that energy is only the last step's, and is no result. The potential's own energies, on structures that it relaxed and DFT didn't, give 0.36 eV in this supercell. Taken as they stand, DFT's give a path along b at 2.87 eV. That figure comes from a run that broke down, so it is no result. The potential's own figures are also in doubt, since the interstitial's forms shift against each other by 1.16 eV between supercells of 64 and 256 atoms. Within one search, any second potential only recalculates the energies, with no atom moved, and its figures aren't given here.", "The remaining notes are on the crystal's structure and ground state.", "Learned potentials relaxed some other structures of this formula and put them higher, and DFT didn't calculate them, so one may still be lower."]}, "run_times": {"this_calculation": ["The learned potential PET-MAD, relaxations and nudged elastic bands for an interstitial's hops (65 atoms, at least 17 paths, minima and saddles relaxed again with 257 atoms): 1.7 h on 16 vCPUs (AMD EPYC).", "The learned potential PET-MAD, finite-difference Hessian to precondition DFT's steps, 4 runs (65 atoms): 80 to 88 s each on 4 vCPUs (AMD EPYC), summing to 5.6 min.", "r²SCAN single point, 26 runs (65 atoms, 1 k-point, charged cell): 34 to 58 s each on 4 vCPUs, summing to 19 min.", "Together these used 29 vCPU-hours."]}}